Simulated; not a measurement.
{"formula": "Si", "space_group": "Pm-3n", "property": "infrared spectrum", "method": {"name": "r²SCAN, from the harmonic vibrations at Γ and the Born charges", "program": "dft", "known_error": "In our tests of r²SCAN on 200 measured infrared and Raman lines of 41 crystals, half of the frequencies were within 1.6% and nine in ten within 7%, soft ones worst, but no intensity was compared with a measurement."}, "notes": ["By symmetry, the optical modes are 3A1g + 7Eg + 8T2g, seen in Raman spectra alone; 9T1u, seen in infrared spectra alone; and 2A1u + 4A2g + 2A2u + 4Eu + 8T1g + 9T2u, seen in neither.", "Only a few kinds of bond are examined in naming a mode's motion, so it may also stretch others.", "The remaining notes are on the crystal's structure and ground state.", "The gap in r²SCAN is typically 20 to 30% too narrow, by our tests."], "caution": "Some of these results are doubtful; see the notes after them.", "structure": {"cell": {"a": 10.188}, "sites": [["Si", "6c", 0.25, 0, 0.5], ["Si", "16i", 0.1837, 0.1837, 0.1837], ["Si", "24k", 0, 0.3079, 0.1172]], "relaxed_in": "r²SCAN", "starting_structure": "a calculated one from the Alexandria database"}, "values": {"infrared_active_lines": 9, "strongest_line_cm-1": 381, "its_intensity_km_per_mol": 0.67, "total_intensity_km_per_mol": 2.13, "highest_polar_longitudinal_frequency_cm-1": 469, "lines": [{"frequency_cm-1": 117, "symmetry": "T2g", "relative_intensity": null, "raman_active": true}, {"frequency_cm-1": 125, "symmetry": "T1g", "relative_intensity": null, "raman_active": false}, {"frequency_cm-1": 135, "symmetry": "A2u", "relative_intensity": null, "raman_active": false}, {"frequency_cm-1": 145, "symmetry": "T2u", "relative_intensity": null, "raman_active": false}, {"frequency_cm-1": 145, "symmetry": "T1g", "relative_intensity": null, "raman_active": false}, {"frequency_cm-1": 148, "symmetry": "T1u", "relative_intensity": 5, "raman_active": false}, {"frequency_cm-1": 153, "symmetry": "Eg", "relative_intensity": null, "raman_active": true}, {"frequency_cm-1": 161, "symmetry": "Eu", "relative_intensity": null, "raman_active": false}, {"frequency_cm-1": 173, "symmetry": "T1g", "relative_intensity": null, "raman_active": false}, {"frequency_cm-1": 175, "symmetry": "T2u", "relative_intensity": null, "raman_active": false}, {"frequency_cm-1": 177, "symmetry": "T2g", "relative_intensity": null, "raman_active": true}, {"frequency_cm-1": 181, "symmetry": "T1u", "relative_intensity": 10, "raman_active": false}, {"frequency_cm-1": 183, "symmetry": "A2g", "relative_intensity": null, "raman_active": false}, {"frequency_cm-1": 187, "symmetry": "Eu", "relative_intensity": null, "raman_active": false}, {"frequency_cm-1": 188, "symmetry": "T2g", "relative_intensity": null, "raman_active": true}, {"frequency_cm-1": 189, "symmetry": "T1g", "relative_intensity": null, "raman_active": false}, {"frequency_cm-1": 203, "symmetry": "T1u", "relative_intensity": 13, "raman_active": false}, {"frequency_cm-1": 227, "symmetry": "Eg", "relative_intensity": null, "raman_active": true}, {"frequency_cm-1": 242, "symmetry": "A2g", "relative_intensity": null, "raman_active": false}, {"frequency_cm-1": 252, "symmetry": "T2u", "relative_intensity": null, "raman_active": false}, {"frequency_cm-1": 307, "symmetry": "Eg", "relative_intensity": null, "raman_active": true}, {"frequency_cm-1": 307, "symmetry": "T1u", "relative_intensity": 97, "raman_active": false}, {"frequency_cm-1": 310, "symmetry": "T2g", "relative_intensity": null, "raman_active": true}, {"frequency_cm-1": 331, "symmetry": "T2u", "relative_intensity": null, "raman_active": false}, {"frequency_cm-1": 331, "symmetry": "A1u", "relative_intensity": null, "raman_active": false}, {"frequency_cm-1": 339, "symmetry": "A1g", "relative_intensity": null, "raman_active": true}, {"frequency_cm-1": 362, "symmetry": "T1g", "relative_intensity": null, "raman_active": false}, {"frequency_cm-1": 374, "symmetry": "T2u", "relative_intensity": null, "raman_active": false}, {"frequency_cm-1": 381, "symmetry": "T1u", "relative_intensity": 100, "raman_active": false}, {"frequency_cm-1": 385, "symmetry": "A2g", "relative_intensity": null, "raman_active": false, "motion": "stretches Si–Si"}, {"frequency_cm-1": 389, "symmetry": "A2u", "relative_intensity": null, "raman_active": false}, {"frequency_cm-1": 412, "symmetry": "T2g", "relative_intensity": null, "raman_active": true, "motion": "stretches Si–Si"}, {"frequency_cm-1": 417, "symmetry": "Eg", "relative_intensity": null, "raman_active": true, "motion": "stretches Si–Si"}, {"frequency_cm-1": 417, "symmetry": "T1u", "relative_intensity": 33, "raman_active": false, "motion": "stretches Si–Si"}, {"frequency_cm-1": 420, "symmetry": "T1g", "relative_intensity": null, "raman_active": false, "motion": "stretches Si–Si"}, {"frequency_cm-1": 433, "symmetry": "A1g", "relative_intensity": null, "raman_active": true, "motion": "stretches Si–Si"}, {"frequency_cm-1": 445, "symmetry": "T2u", "relative_intensity": null, "raman_active": false, "motion": "stretches Si–Si"}, {"frequency_cm-1": 454, "symmetry": "T1u", "relative_intensity": 51, "raman_active": false, "motion": "stretches Si–Si"}, {"frequency_cm-1": 461, "symmetry": "Eg", "relative_intensity": null, "raman_active": true, "motion": "stretches Si–Si"}, {"frequency_cm-1": 464, "symmetry": "T2u", "relative_intensity": null, "raman_active": false, "motion": "stretches Si–Si"}, {"frequency_cm-1": 465, "symmetry": "Eu", "relative_intensity": null, "raman_active": false, "motion": "stretches Si–Si"}, {"frequency_cm-1": 468, "symmetry": "T1u", "relative_intensity": 9, "raman_active": false, "motion": "stretches Si–Si"}, {"frequency_cm-1": 469, "symmetry": "T2u", "relative_intensity": null, "raman_active": false, "motion": "stretches Si–Si"}, {"frequency_cm-1": 469, "symmetry": "T2g", "relative_intensity": null, "raman_active": true, "motion": "stretches Si–Si"}, {"frequency_cm-1": 469, "symmetry": "T1u", "relative_intensity": 0, "raman_active": false, "motion": "stretches Si–Si"}, {"frequency_cm-1": 470, "symmetry": "Eu", "relative_intensity": null, "raman_active": false, "motion": "stretches Si–Si"}, {"frequency_cm-1": 472, "symmetry": "T1g", "relative_intensity": null, "raman_active": false, "motion": "stretches Si–Si"}, {"frequency_cm-1": 472, "symmetry": "T2g", "relative_intensity": null, "raman_active": true, "motion": "stretches Si–Si"}, {"frequency_cm-1": 473, "symmetry": "A1u", "relative_intensity": null, "raman_active": false, "motion": "stretches Si–Si"}, {"frequency_cm-1": 474, "symmetry": "Eg", "relative_intensity": null, "raman_active": true, "motion": "stretches Si–Si"}, {"frequency_cm-1": 474, "symmetry": "T1g", "relative_intensity": null, "raman_active": false, "motion": "stretches Si–Si"}, {"frequency_cm-1": 476, "symmetry": "T2g", "relative_intensity": null, "raman_active": true, "motion": "stretches Si–Si"}, {"frequency_cm-1": 482, "symmetry": "T2u", "relative_intensity": null, "raman_active": false, "motion": "stretches Si–Si"}, {"frequency_cm-1": 482, "symmetry": "A2g", "relative_intensity": null, "raman_active": false, "motion": "stretches Si–Si"}, {"frequency_cm-1": 483, "symmetry": "Eg", "relative_intensity": null, "raman_active": true, "motion": "stretches Si–Si"}, {"frequency_cm-1": 484, "symmetry": "A1g", "relative_intensity": null, "raman_active": true, "motion": "stretches Si–Si"}]}, "measured": ["Measured on Si (Fd-3m): zone-centre LO phonon 520 cm⁻¹ (single crystal, wafer substrate, Raman).", "Measured on Si (Fd-3m): zone-centre LO phonon 518 cm⁻¹ (300 K).", "Measured on Si (Fd-3m): zone-centre LO phonon 520 cm⁻¹ (Raman scattering)."], "ground_state": {"method": "r²SCAN", "program": "dft", "energy_above_hull_meV_per_atom": 93, "magnetic_order": "none"}, "notes_on_the_results": {"notes": ["The second strongest line, at 307 cm⁻¹, is 97% as strong as the strongest, so a small error could make them change places.", "A flat surface's strongest phonon polariton, at which the permittivity is −1, lies at 381 cm⁻¹.", "The lines are at their harmonic, transverse frequencies. Stability away from Γ wasn't calculated. Intensities are areas, averaged over directions and for a mole of the formula as it's written. A relative one has the largest as 100, and is null where symmetry forbids the line.", "The remaining notes are on the crystal's structure and ground state.", "Another structure of this formula, a measured one (COD 4104917) in space group Fd-3m, lies 93 meV per atom below the crystal."]}, "run_times": {"this_property": ["r²SCAN DFPT Γ-point phonons, permittivity and Born charges with their ground state (46 atoms, 3×3×3 k-mesh, further k-points of its own for the field's response): 1.9 min on 16 vCPUs (Intel Xeon)."]}}